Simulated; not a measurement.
{"material": "amorphous Ba₀.₆Ca₀.₄O₁ on GaN", "family": "amorphous insulators on GaN and silicon carbide", "design": {"channel": "GaN", "host": "Ba", "guest": "Ca", "share": 0.4, "nitrogen": 0}, "what": "one cell of amorphous Ba₀.₆Ca₀.₄O₁", "formula": "Ba29Ca19O48", "method": "Quenched from the melt with the learned potential PET-MAD, which also gave the vibrations, and relaxed with its cell in r²SCAN (our DFT code). The gap with vibrations is from one snapshot, so its difference from the gap at rest is noisy. A gap is at Γ. It passes over one filled level for every 20 anions, and up to as many empty ones that are spread over fewer than ten atoms. Our DFT code is version 0.2.0, and VASP is version 6.6.1, in our patched build r10. PET-MAD gives forces in two ways, as the gradient of its energy and by a quicker direct prediction, which needn't agree with it. This cell was quenched with the gradient, and the glasses in the method's own check against measurements with the direct forces. The optical permittivity is from r²SCAN in VASP.", "check_against_measurements": {"summary": "Barriers for holes were compared with 18 photoemission values from three groups, mostly of simple oxides on GaN. A change of insulator within one group's values was 0.63 eV off, against 1.03 eV for predicting no change, but among the metal oxides alone it was hardly better than predicting no change. Barriers for electrons failed the same check (1.6 eV off, no better than no change), and oxynitrides, the interface's own dipole and the other properties are unchecked.", "properties": {"barrier for holes": {"bar": "missed, with an error in a change of 0.63 eV, where 0.5 was allowed and predicting no change gives 1.03", "least_change_taken_as_resolved": "0.65 eV"}}, "failed": {"barrier for electrons": "an error in a change of 1.63 eV, against a bar of 0.50 and 1.60 for predicting no change"}}, "known_limit": "Against 12 measured cases on GaN and SiC, ten of this method's conduction edges were within about 0.8 eV, as often high as low. MgO's was about 3 eV too low, and that of an oxide of Al and Ti 1.5 eV too high. So a change in the barrier for electrons between insulators was no better than predicting none.", "caveats": ["By our own rule, a cell is partly crystallised if its cations' strongest Bragg peak is over half a perfect crystal's. Glassy ones have 0.15 to 0.4 of it, and some lie between.", "The hybrid's gaps of these glasses can miss those of real films by about 2 eV either way. Silica's is 9.9 eV against a measured 8.9 (Afanas'ev and Stesmans, 2000), and MgO's barriers on GaN are 2.3 eV for holes and 0.1 for electrons, against a measured 1.2 and 2.8 (Supardan and colleagues, 2019)."], "quench_ps": 13.8, "partly_crystallised": false, "density_g_cm3": 4.628, "optical_permittivity_zz": 3.691, "gap_ev": {"r2scan": 2.834, "hse06": 3.681, "dielectric_dependent_pbe0": 4.572, "dielectric_dependent_pbe0_with_vibrations": 4.385}, "cations": {"Ba": {"anions_around": 4.759, "median_bond_angstrom": 2.669}, "Ca": {"anions_around": 4.579, "median_bond_angstrom": 2.308}}, "largest_force_left_ev_angstrom": 0.032, "structure_from_learned_potential": {"lattice_angstrom": [[12.507, 0.0, 0.0], [0.0, 12.507, 0.0], [0.0, 0.0, 12.507]], "sites_fractional": [["O", 0.9777, 0.3031, 0.8862], ["Ba", 0.2266, 0.3651, 0.6922], ["Ca", 0.215, 0.2599, 0.272], ["O", 0.3182, 0.2982, 0.8769], ["Ba", 0.0022, 0.3597, 0.4477], ["Ba", 0.2479, 0.1217, 0.0073], ["O", 0.1212, 0.7852, 0.8086], ["O", 0.4817, 0.7298, 0.1992], ["O", 0.2036, 0.3854, 0.4033], ["Ca", 0.9882, 0.726, 0.1668], ["Ba", 0.7337, 0.5404, 0.3698], ["O", 0.4115, 0.039, 0.1001], ["Ba", 0.8152, 0.212, 0.292], ["O", 0.8273, 0.1766, 0.7], ["Ca", 0.1634, 0.1629, 0.4976], ["Ba", 0.5759, 0.1352, 0.0363], ["Ba", 0.3408, 0.8462, 0.1029], ["O", 0.3846, 0.3731, 0.2314], ["Ba", 0.1513, 0.5219, 0.218], ["O", 0.3122, 0.138, 0.3637], ["Ca", 0.7268, 0.0589, 0.8042], ["Ba", 0.9562, 0.6876, 0.441], ["O", 0.6763, 0.5496, 0.1693], ["O", 0.657, 0.9716, 0.9577], ["O", 0.2091, 0.7275, 0.5774], ["Ca", 0.8148, 0.9661, 0.0375], ["O", 0.8683, 0.7994, 0.062], ["O", 0.587, 0.189, 0.8169], ["Ca", 0.4895, 0.3483, 0.8403], ["O", 0.0608, 0.2506, 0.6171], ["Ba", 0.9701, 0.1959, 0.0614], ["O", 0.1689, 0.2936, 0.0992], ["O", 0.9369, 0.5803, 0.2685], ["O", 0.8028, 0.3009, 0.0937], ["O", 0.8821, 0.6715, 0.6749], ["O", 0.295, 0.5438, 0.0699], ["O", 0.3725, 0.7511, 0.9272], ["O", 0.4918, 0.9478, 0.4215], ["Ca", 0.0051, 0.1732, 0.7732], ["Ba", 0.7701, 0.3081, 0.8822], ["Ba", 0.8485, 0.4958, 0.0878], ["Ba", 0.8897, 0.4593, 0.6772], ["O", 0.6064, 0.1507, 0.2514], ["Ca", 0.6676, 0.5748, 0.789], ["O", 0.0559, 0.1904, 0.3388], ["Ca", 0.0816, 0.6592, 0.6853], ["O", 0.3363, 0.1991, 0.5956], ["Ba", 0.3972, 0.3388, 0.4407], ["Ba", 0.5475, 0.8459, 0.85], ["O", 0.7914, 0.3615, 0.4318], ["O", 0.5289, 0.5247, 0.4007], ["Ca", 0.5339, 0.528, 0.5909], ["Ca", 0.3399, 0.3684, 0.0572], ["O", 0.272, 0.6301, 0.3355], ["Ca", 0.3554, 0.0383, 0.5099], ["Ba", 0.0473, 0.9984, 0.2658], ["Ba", 0.2319, 0.8198, 0.4068], ["O", 0.0503, 0.6196, 0.0327], ["O", 0.3588, 0.4866, 0.5908], ["Ca", 0.2087, 0.9042, 0.6899], ["Ba", 0.7057, 0.9663, 0.334], ["O", 0.5199, 0.3615, 0.014], ["O", 0.1647, 0.0513, 0.8149], ["O", 0.707, 0.9285, 0.6757], ["Ca", 0.4086, 0.5593, 0.2521], ["O", 0.3963, 0.9366, 0.6691], ["Ba", 0.8941, 0.0276, 0.5877], ["Ca", 0.5483, 0.897, 0.5918], ["O", 0.7327, 0.7659, 0.4296], ["Ca", 0.4497, 0.0711, 0.2759], ["O", 0.4994, 0.5246, 0.8028], ["O", 0.0487, 0.5349, 0.5492], ["Ca", 0.7432, 0.7611, 0.61], ["Ba", 0.5895, 0.3588, 0.201], ["O", 0.782, 0.0887, 0.456], ["Ba", 0.8898, 0.6956, 0.8859], ["O", 0.8185, 0.5068, 0.8704], ["Ba", 0.3577, 0.6606, 0.7233], ["O", 0.1813, 0.5515, 0.7948], ["O", 0.1508, 0.9665, 0.0939], ["O", 0.6614, 0.7008, 0.9196], ["O", 0.6846, 0.4469, 0.6554], ["Ba", 0.378, 0.1187, 0.7661], ["Ba", 0.6761, 0.7422, 0.1158], ["Ba", 0.0518, 0.9261, 0.9262], ["Ba", 0.1129, 0.4311, 0.9429], ["O", 0.8596, 0.0346, 0.1934], ["Ba", 0.4893, 0.5824, 0.9974], ["Ca", 0.2235, 0.5515, 0.4906], ["O", 0.8928, 0.0647, 0.9075], ["O", 0.5691, 0.7109, 0.6319], ["Ca", 0.2023, 0.6673, 0.9346], ["Ba", 0.5245, 0.7364, 0.3923], ["O", 0.1774, 0.987, 0.5303], ["Ba", 0.6905, 0.2523, 0.5716], ["O", 0.0557, 0.802, 0.3174]]}, "structure_after_r2scan": {"lattice_angstrom": [[12.292, 0.002, -0.348], [0.002, 12.964, 0.497], [-0.348, 0.497, 12.44]], "sites_fractional": [["O", 0.9911, 0.3001, 0.862], ["Ba", 0.219, 0.3745, 0.7153], ["Ca", 0.1969, 0.2684, 0.2688], ["O", 0.3389, 0.2789, 0.8723], ["Ba", 0.001, 0.3829, 0.4397], ["Ba", 0.2416, 0.1228, 0.9916], ["O", 0.1146, 0.7905, 0.7969], ["O", 0.5134, 0.7359, 0.198], ["O", 0.1945, 0.4093, 0.3788], ["Ca", 0.998, 0.7355, 0.1647], ["Ba", 0.7342, 0.5288, 0.3897], ["O", 0.394, 0.0155, 0.0915], ["Ba", 0.8311, 0.2003, 0.2958], ["O", 0.8354, 0.1441, 0.6873], ["Ca", 0.1472, 0.1689, 0.509], ["Ba", 0.5587, 0.1196, 0.0264], ["Ba", 0.3593, 0.8232, 0.0983], ["O", 0.3925, 0.4043, 0.2252], ["Ba", 0.2084, 0.5358, 0.202], ["O", 0.2987, 0.1419, 0.347], ["Ca", 0.7288, 0.0555, 0.8096], ["Ba", 0.9331, 0.7119, 0.4273], ["O", 0.6388, 0.531, 0.19], ["O", 0.658, 0.9657, 0.9662], ["O", 0.2225, 0.7148, 0.5763], ["Ca", 0.8215, 0.9716, 0.0548], ["O", 0.8873, 0.8168, 0.0426], ["O", 0.5994, 0.1917, 0.809], ["Ca", 0.5047, 0.3438, 0.8418], ["O", 0.0619, 0.2758, 0.612], ["Ba", 0.9843, 0.1899, 0.0576], ["O", 0.177, 0.2891, 0.0895], ["O", 0.8774, 0.6309, 0.2522], ["O", 0.8191, 0.3015, 0.0996], ["O", 0.8751, 0.6663, 0.6867], ["O", 0.2896, 0.5235, 0.0164], ["O", 0.3827, 0.7407, 0.922], ["O", 0.4587, 0.9371, 0.4174], ["Ca", 0.0065, 0.1733, 0.7579], ["Ba", 0.7828, 0.2996, 0.886], ["Ba", 0.8164, 0.4908, 0.1033], ["Ba", 0.9208, 0.4636, 0.6931], ["O", 0.5798, 0.1307, 0.2286], ["Ca", 0.698, 0.5613, 0.803], ["O", 0.0433, 0.204, 0.3439], ["Ca", 0.0747, 0.672, 0.6728], ["O", 0.327, 0.1986, 0.5829], ["Ba", 0.3834, 0.3531, 0.446], ["Ba", 0.5719, 0.8301, 0.8613], ["O", 0.7825, 0.3494, 0.4076], ["O", 0.5402, 0.5222, 0.429], ["Ca", 0.5381, 0.5191, 0.6115], ["Ca", 0.3437, 0.3612, 0.0465], ["O", 0.3125, 0.647, 0.3316], ["Ca", 0.3413, 0.0465, 0.5016], ["Ba", 0.0554, 0.0042, 0.283], ["Ba", 0.2426, 0.8231, 0.4143], ["O", 0.0755, 0.6427, 0.0449], ["O", 0.3525, 0.4828, 0.5978], ["Ca", 0.2055, 0.9187, 0.6962], ["Ba", 0.6828, 0.9704, 0.3263], ["O", 0.5314, 0.3488, 0.0166], ["O", 0.1583, 0.0531, 0.8015], ["O", 0.6992, 0.9149, 0.694], ["Ca", 0.4686, 0.5602, 0.2624], ["O", 0.3941, 0.9461, 0.6684], ["Ba", 0.865, 0.998, 0.584], ["Ca", 0.5389, 0.9016, 0.5912], ["O", 0.727, 0.7902, 0.4455], ["Ca", 0.4225, 0.0585, 0.2645], ["O", 0.5214, 0.5169, 0.8022], ["O", 0.0373, 0.555, 0.5299], ["Ca", 0.733, 0.7583, 0.6217], ["Ba", 0.5879, 0.3297, 0.2122], ["O", 0.7455, 0.0889, 0.4604], ["Ba", 0.9098, 0.6917, 0.8941], ["O", 0.848, 0.4937, 0.8972], ["Ba", 0.3718, 0.6633, 0.7215], ["O", 0.1291, 0.5459, 0.795], ["O", 0.099, 0.0169, 0.0876], ["O", 0.6835, 0.6727, 0.9374], ["O", 0.7065, 0.4412, 0.6694], ["Ba", 0.3903, 0.1207, 0.7579], ["Ba", 0.7062, 0.729, 0.1362], ["Ba", 0.0404, 0.9291, 0.9225], ["Ba", 0.0743, 0.4427, 0.9623], ["O", 0.8536, 0.0189, 0.2222], ["Ba", 0.5002, 0.5664, 0.9975], ["Ca", 0.2234, 0.5644, 0.4826], ["O", 0.8857, 0.076, 0.919], ["O", 0.5543, 0.714, 0.6272], ["Ca", 0.2051, 0.661, 0.9192], ["Ba", 0.5164, 0.7381, 0.4046], ["O", 0.1648, 0.9919, 0.5242], ["Ba", 0.7016, 0.2503, 0.5728], ["O", 0.0658, 0.8054, 0.3145]]}, "run_times": ["r²SCAN and HSE06 on the channel's crystal in our DFT code (4 atoms): 11 s on 16 vCPUs (Intel Xeon).", "melt and quench of the insulator on the channel with PET-MAD, 10 runs (277 atoms): 812 to 1,783 s each on 16 vCPUs (AMD EPYC).", "r²SCAN relaxation of the stack in our DFT code, 10 runs (367 atoms): 680 to 2,554 s each on 16 vCPUs (Intel Xeon).", "melt, quench and vibrations of the glass with PET-MAD, on its energy's gradient, 6 runs (96 atoms): 2,388 to 3,480 s each on 4 vCPUs (AMD EPYC).", "r²SCAN relaxation of the glass in our DFT code, 6 runs (96 atoms): 109 to 918 s each on 16 vCPUs (AMD EPYC, Intel Xeon).", "levels of the glass in our DFT code, once with HSE06 and twice with dielectric-dependent PBE0, 6 runs (96 atoms): 302 to 595 s each on 16 vCPUs (AMD EPYC, Intel Xeon)."]}